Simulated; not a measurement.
{"formula": "PdP2O6", "space_group": "C2/c", "property": "effective masses", "method": {"name": "r²SCAN without spin–orbit coupling or phonons, as the bare bands' conductivity masses, averaged over each edge's carriers at 300 K", "program": "The DFT code and BoltzTraP2 26.3.1"}, "notes": ["A carrier's mass is the harmonic mean over directions.", "The distance to the next band is the least at one k-point, among the states within 0.1 eV of the edge.", "Coordinates of k are in the reciprocal axes of the conventional cell.", "The remaining notes are on the crystal's structure and ground state.", "In our tests on compounds of Rh, Ir, Pd, Pt or Au with oxygen or a halogen, the gap in r²SCAN was typically 30 to 50% narrower than HSE06's, which may itself be too wide."], "caution": "Some of these results are doubtful; see the notes after them.", "values": {"electron_mass_mₑ": 4.4, "electron_masses_by_direction_mₑ": {"at 16° from [101]": 3.0, "along b": 3.2, "at 19° from [10−1]": 26}, "electron_density_of_states_mass_mₑ": 5.3, "effective_density_of_conduction_states_at_300_K_per_cm3": 3.1e+20, "conduction_bottom_at": "Γ", "distance_to_the_next_conduction_band_eV": 0.06, "hole_mass_mₑ": 7.9, "hole_masses_by_direction_mₑ": {"along [101]": 3.0, "at 22° from c": 41, "along b": 47}, "hole_density_of_states_mass_mₑ": 17, "effective_density_of_valence_states_at_300_K_per_cm3": 1.7e+21, "valence_top_at": "zone-boundary point k = (0.5, 0.5, −0.5)", "distance_to_the_next_valence_band_eV": 0.0}, "structure": {"cell": {"a": 8.902, "b": 12.071, "c": 4.596, "beta": 96.81}, "sites": [["Pd", "4e", 0, 0.2265, 0.25], ["P", "8f", 0.2315, 0.4235, 0.4433], ["O", "8f", 0.1053, 0.107, 0.4964], ["O", "8f", 0.1127, 0.3419, 0.5023], ["O", "8f", 0.1995, 0.4648, 0.1139]], "relaxed_in": "r²SCAN", "starting_structure": "a calculated one from the Alexandria database"}, "ground_state": {"method": "r²SCAN", "program": "dft", "energy_above_hull_meV_per_atom": 29, "magnetic_order": "none"}, "notes_on_the_results": {"notes": ["The gap of these bands, 2.12 eV, is well under HSE06's with spin–orbit coupling, 3.86, so their edges may be other states than the real ones, or have other shapes.", "The remaining notes are on the crystal's structure and ground state.", "The crystal lies 29 meV per atom above another structure of this formula, a measured one (COD 1530535) in space group Pmna."], "on_the_method": {"known_error": "We have no test on bands as narrow as its electrons' and holes', whose masses depend strongly on the functional, and whose real carriers often hop as small polarons."}}, "run_times": {"this_property": ["r²SCAN single point with band energies, 5 runs (18 atoms, 45 k-points): from 7 s (bands at 61 k-points) to 17 s (bands at 320 k-points) on 16 vCPUs (AMD EPYC), summing to 55 s.", "r²SCAN single point with band energies (18 atoms, 45 k-points, bands at 1 k-point): 10 s on 4 vCPUs (AMD EPYC).", "BoltzTraP2, band interpolation and Boltzmann transport (18 atoms, 10 bands, 376 irreducible k-points): 7 s on 4 vCPUs (Intel Xeon).", "Together these used 16 vCPU-minutes."]}}